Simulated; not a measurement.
{"formula": "Se", "space_group": "C222_1", "property": "infrared spectrum", "method": {"name": "r²SCAN+rVV10, from the harmonic vibrations at Γ and the Born charges, with the response to a field in r²SCAN", "program": "dft", "known_error": "In our tests of r²SCAN on 200 measured infrared and Raman lines of 41 crystals, half of the frequencies were within 1.6% and nine in ten within 7%, soft ones worst, but no intensity was compared with a measurement."}, "notes": ["By symmetry, the optical modes are 3A, seen in Raman spectra alone; and 2B1 + 2B2 + 2B3, seen in both Raman and infrared spectra.", "Only a few kinds of bond are examined in naming a mode's motion, so it may also stretch others.", "The remaining notes are on the crystal's structure and ground state.", "The gap in r²SCAN+rVV10 is typically 20 to 30% too narrow, by our tests."], "caution": "The crystal's structure or ground state is in some doubt; see the notes after the results.", "values": {"infrared_active_lines": 6, "strongest_line_cm-1": 296, "its_intensity_km_per_mol": 6.2, "total_intensity_km_per_mol": 9.31, "highest_polar_longitudinal_frequency_cm-1": 298, "lines": [{"frequency_cm-1": 56, "symmetry": "B1 (∥ c)", "relative_intensity": 11, "raman_active": true}, {"frequency_cm-1": 84, "symmetry": "A", "relative_intensity": null, "raman_active": true}, {"frequency_cm-1": 105, "symmetry": "B3 (∥ a)", "relative_intensity": 6, "raman_active": true}, {"frequency_cm-1": 127, "symmetry": "B2 (∥ b)", "relative_intensity": 31, "raman_active": true}, {"frequency_cm-1": 139, "symmetry": "B1 (∥ c)", "relative_intensity": 0, "raman_active": true}, {"frequency_cm-1": 185, "symmetry": "A", "relative_intensity": null, "raman_active": true, "motion": "stretches Se–Se"}, {"frequency_cm-1": 213, "symmetry": "B3 (∥ a)", "relative_intensity": 1, "raman_active": true, "motion": "stretches Se–Se"}, {"frequency_cm-1": 277, "symmetry": "A", "relative_intensity": null, "raman_active": true, "motion": "stretches Se–Se"}, {"frequency_cm-1": 296, "symmetry": "B2 (∥ b)", "relative_intensity": 100, "raman_active": true, "motion": "stretches Se–Se"}]}, "structure": {"cell": {"a": 5.476, "b": 8.502, "c": 5.019}, "sites": [["Se", "8c", 0.1933, 0.1049, 0.1689]], "relaxed_in": "r²SCAN+rVV10", "starting_structure": "a calculated one from the Alexandria database"}, "ground_state": {"method": "r²SCAN+rVV10", "program": "dft", "energy_above_hull_meV_per_atom": 39, "magnetic_order": "none"}, "notes_on_the_results": {"notes": ["The lines are at their harmonic, transverse frequencies. Stability away from Γ wasn't calculated. Intensities are areas, averaged over directions and for a mole of the formula as it's written. A relative one has the largest as 100, and is null where symmetry forbids the line. Brackets give the direction of the field that is absorbed.", "The remaining notes are on the crystal's structure and ground state.", "The crystal's relaxation began in space group P1 with 4 atoms in the primitive cell, and ended within 0.03 Å of the higher symmetry of space group C222_1.", "Another structure of this formula, a measured one (COD 9008579) in space group P3_221, lies 39 meV per atom below the crystal."]}, "run_times": {"this_property": ["r²SCAN+rVV10 finite-difference Γ-point phonons with their ground state (4 atoms, 144 k-points): 3.1 min on 16 vCPUs (AMD EPYC).", "r²SCAN DFPT permittivity and Born charges with their ground state (4 atoms, 144 k-points, 288-point k-mesh for the field's response in a reduced basis, 1,200-point k-mesh for the sum of the electric susceptibility): 80 s on 16 vCPUs (Intel Xeon).", "Together these used 70 vCPU-minutes."]}}